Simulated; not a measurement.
{"formula": "V4Cr3Rh", "space_group": "P4/mmm", "property": "magnetic ordering temperature, exchange couplings and magnons", "method": {"name": "r²SCAN linear response, with a classical Monte Carlo", "program": "The DFT code and UppASD 6.0.2"}, "notes": ["The spins are turned slightly, with all the electrons free to relax, and the energy is mapped on E = −Σ J e·e over pairs of unit vectors, so a positive J favours parallel spins.", "The Curie–Weiss temperature is much rougher than an ordering temperature, and can have the wrong sign where couplings compete.", "A coupling's neighbours are the number of such pairs that an atom of its first site has, on average.", "An element's sites are numbered as they come in the structure.", "The remaining notes are on the crystal's structure and ground state.", "r²SCAN puts the magnetic metals Cr, Fe and Co too low in energy beside many of their compounds, so one that has been made can seem unstable, most of all where that element is among its competing phases.", "r²SCAN can give a metal moments that are too large, or that the real one lacks, and can choose the wrong order."], "caution": "Some of these results are doubtful; see the notes after them.", "structure": {"cell": {"a": 4.177, "c": 5.923}, "sites": [["V", "4i", 0, 0.5, 0.2433], ["Cr", "1a", 0, 0, 0], ["Cr", "1b", 0, 0, 0.5], ["Cr", "1c", 0.5, 0.5, 0], ["Rh", "1d", 0.5, 0.5, 0.5]], "relaxed_in": "r²SCAN", "starting_structure": "a calculated one from the Alexandria database"}, "values": {"curie_temperature_K": 1340, "mean_field_temperature_K": 1940, "curie_weiss_temperature_K": -4540, "model_keeps_the_order": true, "magnon_bandwidth_meV": 848, "spin_wave_stiffness_meV_Å2": 10000, "exchange_stiffness_pJ_per_m": 24, "mean_spins_with_what_they_induce_μB": {"V": 1.03, "Cr1": 1.53, "Cr2": 1.77, "Cr3": 1.44}, "chief_couplings": [{"pair": "V–Cr1", "distance_Å": 2.54, "neighbours": 2, "spins": "opposed", "J_meV": -95.4}, {"pair": "V–Cr3", "distance_Å": 2.54, "neighbours": 2, "spins": "opposed", "J_meV": -88.6}, {"pair": "V–Cr2", "distance_Å": 2.58, "neighbours": 2, "spins": "opposed", "J_meV": -95.8}, {"pair": "V–Cr2", "distance_Å": 4.91, "neighbours": 4, "spins": "opposed", "J_meV": -9.2}, {"pair": "V–V", "distance_Å": 2.88, "neighbours": 1, "spins": "parallel", "J_meV": -33.2}, {"pair": "V–V", "distance_Å": 2.95, "neighbours": 4, "spins": "parallel", "J_meV": -22.3}, {"pair": "Cr1–Cr3", "distance_Å": 2.95, "neighbours": 4, "spins": "parallel", "J_meV": -18.6}, {"pair": "Cr2–Cr3", "distance_Å": 4.18, "neighbours": 8, "spins": "parallel", "J_meV": -18.5}, {"pair": "Cr1–Cr2", "distance_Å": 2.96, "neighbours": 2, "spins": "parallel", "J_meV": -29.7}]}, "ground_state": {"method": "r²SCAN", "program": "dft", "energy_above_hull_meV_per_atom": 35, "magnetic_order": "ferrimagnetic"}, "notes_on_the_results": {"notes": ["In this calculation it is a metal. The moment on Rh (0.12 μB) counts as induced, and not as a spin. Induced moments are by Hirshfeld's partitioning.", "All of one atom's couplings add up to: V +377, Cr1 +666, Cr2 +657, Cr3 +602 meV. In such a sum each counts as positive where it favours this order. The model fades them out between 12 and 24 Å, and each sum is of the faded ones, though the chief couplings are given whole. In the model, parallel spins lie 846 meV per spin above this order, with the structure held.", "In the model this order is stable against every small turn, so no spiral, canting or other order lies lower.", "Pairs with the small moments of V carry 87% of the couplings. Such moments change their size as they turn, which the model leaves out, so the temperatures are rough. Couplings that oppose this order cancel 42% of those that favour it. The Monte Carlo's figure is sensitive to errors in that share. In a ferrimagnet the Curie–Weiss temperature describes only the susceptibility far above the transition, and says little about the transition itself.", "The magnons are from linear spin-wave theory without anisotropy. Their stiffness is the geometric mean of three principal values that run from 8100 to 11000 meV Å². The higher magnons would be broadened by the electrons' spin flips.", "The response is on a k-mesh of 864 points, with a smearing of 0.1 eV.", "A metal's distant couplings converge slowly. In our test on 142 metals of up to 16 atoms, by the force theorem, a k-mesh 1.5 times as fine, with the couplings faded out by 36 Å, changed the mean-field temperature by a median 1%. It changed those stiffnesses and magnon speeds that we would give as values by a median 3%, and one in ten by over 14%, and it reversed the order's stability against small turns in 9 of the metals."]}, "run_times": {"this_property": ["r²SCAN single point (8 atoms, 150 k-points, spin-polarised, light settings): 8 s on 4 vCPUs (AMD EPYC).", "r²SCAN single point with exchange couplings (8 atoms, 864 k-points, spin-polarised): 16 min on 8 vCPUs (Intel Xeon).", "UppASD, classical Heisenberg Monte Carlo temperature scan with the model's ground state and spin waves (7 spins and 13,786 couplings per cell, supercells of some thousands of spins): 13 min on 4 vCPUs (AMD EPYC).", "Together these used 3.0 vCPU-hours."]}}